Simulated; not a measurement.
{"formula": "Na2ZnGe2Se6", "space_group": "I4/mcm", "property": "the gap and the moments in a hybrid functional", "method": {"name": "a hybrid functional, starting from the crystal as relaxed in r²SCAN+rVV10", "program": "dft", "settings": {"hybrid": "r2SCAN0"}, "run_in": "r²SCAN0", "as_run": ["The DFT code calculated the crystal as relaxed in r²SCAN+rVV10, with no atom moved, in r²SCAN0, which has 25% exact exchange at every range, with the rest of exchange and correlation from r²SCAN."], "in_general": "Bands and any moments are made self-consistent in the hybrid from the ground state's magnetic order, with atoms held and without spin–orbit coupling. The less a crystal screens, the more exact exchange it needs. In our tests against 125 nonmagnetic solids' measured gaps, HSE06 was mostly nearer where PBE0 gave under 5 eV, which averaged 0.5 too wide. PBE0 was nearer above. Beyond 6.5 eV both fell short. The DFT code gives the levels and the moments, and our own scripts find the band edges among them."}, "notes": ["The DFT code calculated the crystal as relaxed in r²SCAN+rVV10, with no atom moved, in r²SCAN0, which has 25% exact exchange at every range, with the rest of exchange and correlation from r²SCAN."], "values": {"band_gap_by_r²SCAN0_in_eV": 3.11}, "structure": {"cell": {"a": 7.745, "c": 18.72}, "sites": [["Na", "8f", 0, 0, 0.1163], ["Zn", "4b", 0, 0.5, 0.25], ["Ge", "8g", 0, 0.5, 0.0857], ["Se", "8h", 0.164, 0.664, 0], ["Se", "16l", 0.1691, 0.6691, 0.3379]], "relaxed_in": "r²SCAN+rVV10", "starting_structure": "a measured one from the Crystallography Open Database"}, "notes_on_the_results": {"notes": ["Band gap (r²SCAN0): 3.11 eV, indirect, from a point near k = (0.22, 0.22, 0) to the zone-boundary point k = (0, 0, 1). The least direct gap is 3.28 eV, at the zone-boundary point k = (0, 0, 1). r²SCAN+rVV10's own gap is 1.62 eV, and its least direct gap is 1.74 eV. Here k is in the reciprocal axes of the conventional cell."]}, "run_times": {"this_calculation": ["r²SCAN0 single point with band energies (22 atoms, 3×3×3 k-mesh, bands at 7 k-points): 2.7 min on 16 vCPUs (Intel Xeon)."]}}